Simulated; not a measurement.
{"property": "XPS core-level shifts at a defect", "host": "zircon, ZrSiO₄", "formula": "ZrSiO4", "space_group": "I4_1/amd", "defect": "a vacancy of O next to a vacancy of Zr", "symbol": "v_O–v_Zr(-2)", "charge": -2, "series": ["Core-level shifts of the host's atoms around native defects in zircon, ZrSiO₄"], "method": "Every value is calculated by DFT, and not measured, in the plane-wave PAW program VASP 6.6.1. The cell has 180 sites, on a lattice from r²SCAN in our DFT code, with one mean-value k-point, a cutoff of 410 eV and the PAW files O, Si_GW and Zr_sv. The start is the lowest state of this charge in an earlier search of many sites, shapes and spins, in r²SCAN and HSE06. Its relaxation is in the meta-GGA r²SCAN, as a closed shell. That state's bonds, charges and core levels are used to choose at most three atoms, within 5.5 Å of the defect. On that structure, r²SCAN, the screened hybrid HSE06 and the GGA PBEsol give each one's binding energy as the difference of two total energies (ΔSCF), without and with a whole core hole. Its electron leaves the cell, the valence electrons relax, and the atoms and the other core electrons are held. The hole has no spin, and there is no spin–orbit coupling. Such an energy holds a constant of the PAW file, so only its shift is given, from a reference in the same supercell. Our own code aligns each cell with the perfect one by its far atoms' core levels, and takes out the potential of a charged defect's images, as Kumagai and Oba's point charges (Phys. Rev. B 89, 195205) in the crystal's calculated static permittivity. Bader charges are from critic2, with the smooth valence density summed in the whole density's basins, so they can differ from all-electron ones. The warm-ups start from neutral atoms' density, which in a charged cell draws a harmless warning from VASP's mixer (BRMIX).", "definitions": "A positive shift is to a higher binding energy. It's that between two peaks of one sample, with one Fermi level, in the limit of few defects. A defect that moves the Fermi level also moves all the peaks together, which isn't counted. A charged defect's own potential is counted, with no screening by free carriers or by a nearby defect of the other sign. The initial-state part is from the Kohn–Sham core level in the ground state, and the screening part is the rest, which is negative where the electrons screen the hole better than at the reference. The final state is the one that an SCF with a closed shell reached, and there are no satellites, widths or intensities. Few atoms lie beside a dilute defect, so a shift doesn't show that its peak could be seen. A small v is a vacancy.", "lab_check": "This method missed its lab check, whose mark was a mean miss of 25%. On 36 shifts of a host's atom with one or two known bonds changed, r²SCAN's mean miss was 0.63 eV, or 56% of the measured shifts' mean size (59% in HSE06 and 52% in PBEsol). Of the 34 that were measured at 0.3 eV or more, it gave 33 the right sign and 1 almost no shift, but it gave the smaller shift of Si–H in silicon the wrong sign. All are lines of O, C, Si, Ge or As, so no metal's line was checked, and none was measured at a lone defect in a bulk crystal. They are of the same bond at a surface, at an interface or in a film, where its strain, screening and charge differ. Our shift was too large in 13 of the 14 where our defect was charged (mostly O–H), and too small in 15 of the 22 where it was neutral. On 6 shifts between two forms of a guest, mostly in heavily doped or implanted samples, r²SCAN's mean miss was 2.55 eV (89%), with every sign right. Most of that miss is from two shifts in SiO₂ between forms of opposite charge, which it made about 2.5 times too large.", "known_error": "In our tests in r²SCAN, a cell about twice as large moved 35 shifts at 16 charged defects by a mean 0.02 eV (1.5% of their mean size) and at most 0.08, and 12 shifts at 6 neutral ones by a mean 0.04 eV (6%) and at most 0.15, at a deep defect in silicon. A cutoff of 600 eV with harder PAW files for the light elements moved 20 shifts by a mean 0.01 eV (0.7%). Like atoms' core levels in the perfect cells differ by up to 0.04 eV, and mostly by under 0.01, so a shift of under 0.1 eV means little. Searching 61 defects again, with three times the random moves, found a lower state at 7 of their 183 stable charges (4%).", "lines": [{"line": "O 1s", "atom": "O19", "which": "the O whose bonds the defect changes most, or one of several such, which is on or near a site of its own, 4.2 Å from the nearest part of the defect", "neighbours_in_r²SCAN": "2 Si at 1.65 to 1.76 Å and 1 Zr at 2.35 Å", "Bader_charge_in_r²SCAN_e": -1.62, "against": "the line of O in the perfect crystal", "shift_eV": {"r²SCAN": 1.04, "HSE06": 1.04, "PBEsol": 0.92}, "agreement_between_methods": "The three methods agree on the sign. They span 0.12 eV, or 12% of their mean size.", "parts_in_r²SCAN_eV": {"initial_state": 0.76, "screening": 0.28}, "alignment_and_images_included_in_r²SCAN_eV": -0.65, "reference_sites_in_r²SCAN": [{"neighbours": "1 Si at 1.62 Å and 2 Zr at 2.13 to 2.28 Å", "Bader_charge_e": -1.48}]}, {"line": "Zr 3d", "atom": "Zr4", "which": "the Zr whose bonds the defect changes most, or one of several such, which is on or near a site of its own, 2.3 Å from the nearest part of the defect", "neighbours_in_r²SCAN": "7 O at 1.98 to 2.44 Å", "Bader_charge_in_r²SCAN_e": 2.73, "against": "the line of Zr in the perfect crystal", "shift_eV": {"r²SCAN": -0.38, "HSE06": -0.37, "PBEsol": -0.36}, "agreement_between_methods": "The three methods agree on the sign. They span 0.02 eV, or 5% of their mean size.", "parts_in_r²SCAN_eV": {"initial_state": -0.43, "screening": 0.05}, "alignment_and_images_included_in_r²SCAN_eV": -0.7, "reference_sites_in_r²SCAN": [{"neighbours": "8 O at 2.13 to 2.28 Å", "Bader_charge_e": 2.75}]}, {"line": "O 1s", "atom": "O2", "which": "of the O at and around the defect, the one with the largest initial-state shift, which is on or near a site of its own, 2.2 Å from the nearest part of the defect", "neighbours_in_r²SCAN": "1 Si at 1.59 Å and 1 Zr at 2.07 Å", "Bader_charge_in_r²SCAN_e": -1.45, "against": "the line of O in the perfect crystal", "shift_eV": {"r²SCAN": -1.82, "HSE06": -1.88, "PBEsol": -1.76}, "agreement_between_methods": "The three methods agree on the sign. They span 0.12 eV, or 7% of their mean size.", "parts_in_r²SCAN_eV": {"initial_state": -1.85, "screening": 0.03}, "alignment_and_images_included_in_r²SCAN_eV": -0.71, "reference_sites_in_r²SCAN": [{"neighbours": "1 Si at 1.62 Å and 2 Zr at 2.13 to 2.28 Å", "Bader_charge_e": -1.48}]}], "structure_in_r²SCAN": {"shape": "A 3-fold site of O is empty. An 8-fold site of Zr is empty. The two empty sites are 2.14 Å apart. Of the host's other atoms, these have drawn together: Si–O from 3.31 to 1.76 Å. Of the host's other atoms, these have drawn apart: O–Zr from 2.27 to 3.16 Å.", "largest_force_eV_per_Å": 0.03, "triplet_above_the_closed_shell_at_this_structure_and_k_point_eV": 4.94, "nearest_and_most_shifted_atoms": {"columns": "atom, x, y and z (Å from the defect's middle), Bader charge (e), and initial-state shift (eV; O 1s, Si 2p and Zr 3d) from its own site in the perfect crystal, or for one of the defect's own atoms from its reference", "rows": ["O1 -2.186 -0.983 -0.583 -1.45 -1.82", "O2 2.186 -1.028 -0.590 -1.45 -1.85", "O3 0.018 -3.244 0.181 -1.43 -1.83", "Zr4 -0.002 2.242 -1.803 +2.73 -0.43", "O5 0.000 3.479 0.299 -1.53 +0.10", "O6 -0.012 0.314 -2.232 -1.43 -1.09", "Si7 -0.006 2.950 1.802 +3.16 +0.09", "O8 -1.338 -1.029 1.943 -1.45 -1.59", "O9 1.340 -1.029 1.943 -1.46 -1.60", "O10 -0.041 -2.385 -2.368 -1.45 -1.54", "O11 -1.251 2.099 2.344 -1.48 -0.47", "O12 1.244 2.105 2.352 -1.48 -0.43", "O13 2.036 2.223 -1.255 -1.49 -0.33", "O14 -2.041 2.235 -1.254 -1.49 -0.32", "Si15 -0.015 -1.010 -3.152 +3.19 -0.84", "Si16 0.001 -1.083 2.777 +3.20 -1.05", "Zr17 3.184 -1.050 1.221 +2.73 -1.11", "Zr18 -3.186 -1.028 1.234 +2.73 -1.10", "O19 -0.008 4.078 3.146 -1.62 +0.76"]}, "primitive_cell_Å": ["3.3114 3.3114 2.9940", "-3.3114 -3.3114 2.9940", "3.3114 -3.3114 -2.9940"], "supercell_matrix": [[-3, -2, -2], [2, 0, -1], [0, -1, 2]], "nearest_image_Å": 13.8}, "run_times": ["r²SCAN relaxation in VASP, with core levels and a triplet's single point (178 atoms): 2,464 s on 16 vCPUs (AMD EPYC).", "r²SCAN relaxation of the perfect cell in VASP, with core levels (180 atoms): 726 s on 16 vCPUs (AMD EPYC).", "r²SCAN single point in VASP, and its Bader charges in critic2, 2 runs (178 to 180 atoms): 317 to 449 s each on 16 vCPUs (AMD EPYC, Intel Xeon).", "r²SCAN single points without a core hole and with each, in VASP, from a semilocal warm-up, 3 runs (178 to 180 atoms): 768 to 1,081 s each on 16 vCPUs (AMD EPYC).", "HSE06 single point without a core hole, in VASP, from a semilocal warm-up, 2 runs (178 to 180 atoms): 1,585 to 2,121 s each on 16 vCPUs (AMD EPYC, Intel Xeon).", "HSE06 single point with a core hole, in VASP, from a semilocal warm-up, 5 runs (178 to 180 atoms): 1,366 to 1,931 s each on 16 vCPUs (AMD EPYC).", "PBEsol single points without a core hole and with each, in VASP, from a semilocal warm-up, 3 runs (178 to 180 atoms): 422 to 570 s each on 16 vCPUs (AMD EPYC).", "PBEsol single point without a core hole, in VASP, from a semilocal warm-up (180 atoms): 254 s on 16 vCPUs (AMD EPYC)."]}